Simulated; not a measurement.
{"formula": "CrNi5Pt6", "space_group": "Immm", "property": "magnetocrystalline anisotropy and orbital moments", "method": {"name": "r²SCAN with spin–orbit coupling, in the projected form, by second variation, summed by tetrahedra", "program": "dft", "known_error": "On 20 ferromagnetic metals in our tests, given their measured structures and orders, it had the measured easy direction for 16 and the anisotropy constant within a factor of two for 10, but another order can reverse its sign. r²SCAN has no unique form for spins that can tilt. On 60 random magnets with small cells, in the DFT code but with smearing, older PAW data and coarser k-meshes, the spin–orbit part in its multicollinear form, which we trust less, differed from the projected form's by a median of 21%, and had the other sign for 6. In the projected form, second variation came within 10% of self-consistent runs for 56 of the 58 of those that had both."}, "notes": ["The anisotropy field is 2K/M, the magnetic hardness is √(K/μ₀M²), and the bound on the energy product is for a coercivity as large as that field.", "With so heavy an element, second variation can be a third off a self-consistent result.", "The anisotropy is for 0 K, and includes the dipolar energy. We haven't tested the orbital moments against measurements.", "The remaining notes are on the crystal's structure and ground state.", "r²SCAN puts the magnetic metals Cr, Fe and Co too low in energy beside many of their compounds, so one that has been made can seem unstable, most of all where that element is among its competing phases.", "r²SCAN can give a metal moments that are too large, or that the real one lacks, and can choose the wrong order."], "structure": {"cell": {"a": 3.837, "b": 7.21, "c": 11.536}, "sites": [["Cr", "2a", 0, 0, 0], ["Ni", "2d", 0.5, 0, 0.5], ["Ni", "4i", 0, 0, 0.331], ["Ni", "4j", 0.5, 0, 0.1653], ["Pt", "4h", 0, 0.2449, 0.5], ["Pt", "8l", 0, 0.2526, 0.1673]], "relaxed_in": "r²SCAN", "starting_structure": "a calculated one from the Alexandria database"}, "values": {"anisotropy_constant_MJ_per_m3": 0.83, "anisotropy_energy_meV_per_magnetic_atom": 0.14, "easy_axis": "a", "hard_axis": "b", "direction_is_clear_of_the_k_point_error": true, "anisotropy_field_T": 9.6, "magnetic_hardness_parameter": 4.7, "bound_on_the_energy_product_kJ_per_m3": 9, "spin_magnetisation_T": 0.22, "orbital_moments_μB": {"spins along a": {"Cr": 0.089, "Ni1": 0.013, "Ni2": 0.012, "Ni3": 0.021, "Pt1": 0.1, "Pt2": 0.097}, "spins along c": {"Cr": 0.085, "Ni1": 0.011, "Ni2": 0.009, "Ni3": 0.017, "Pt1": 0.1, "Pt2": 0.1}}}, "ground_state": {"method": "r²SCAN", "program": "dft", "energy_above_hull_meV_per_atom": 10, "magnetic_order": "ferrimagnetic"}, "notes_on_the_results": {"notes": ["In the calculated order, spins are opposed in all of the Cr–Ni3 pairs at 2.70 Å and in none of the Ni2–Ni3 pairs at 2.71 Å. An element's sites are numbered as they come in the structure. The real crystal's pattern can be another.", "Spin–orbit coupling is added to the collinear state by second variation. In r²SCAN the spin moments within atomic spheres are Cr −2.94, Ni1 0.99, Ni2 0.94, Ni3 0.91, Pt1 0.28, Pt2 0.30 μB. The magnetic atoms are taken to be those of Cr, Ni1, Ni2 and Ni3.", "The easiest direction is a. Spins along c cost 0.139 meV per magnetic atom more, and along b, the hardest, 0.777. The barrier between the first two is K = 0.83 MJ/m³, to within about 0.12 from the k-points and how they are summed.", "In meV per magnetic atom, the energy along c less that along a is made of +0.113 from spin–orbit coupling in second variation with smearing, +0.020 from removing the smearing and +0.006 from the dipolar fields between the atoms (without a sample's shape). Half the change in each element's spin–orbit energy is Cr −0.006, Ni +0.072, Pt +0.098. That splits what two elements cause together equally between them, and would add up to the first part if second order were exact. Here the shares add up to +0.163, which is far from it, so they are at best a rough guide to which element causes the anisotropy.", "Orbital moments are means over a site's atoms, projected on orthogonalised (Löwdin) atomic orbitals, in second variation, and positive where parallel to the atom's spin.", "The dipolar part is summed over the spin density of the run without spin–orbit coupling. It leaves out each atom's field on itself, taking an atom to be all the points that lie nearest to it.", "In its projected form, r²SCAN sees the spin density only along the direction that is being tested, so a tilt of the spins away from that direction has no exchange field.", "The finest k-mesh has 10,125 points. The directions' energies are summed on it by tetrahedra, which have no smearing but converge more slowly with the k-mesh. The density, the spin and orbital moments and the elements' shares have a Gaussian smearing of 0.1 eV. The PAW data and the cutoff, of 627 eV, are the defaults of the DFT code."]}, "run_times": {"this_property": ["r²SCAN single point (12 atoms, 375 k-points, spin-polarised): 48 s on 8 vCPUs (Intel Xeon).", "NumPy and SciPy, dipolar sum over the spin density: 7 s on 8 vCPUs (Intel Xeon).", "r²SCAN single point with force-theorem magnetic anisotropy, continued from the converged state, 2 runs (12 atoms, 375 k-points, spin-polarised): 9.9 min (3,000-point k-mesh for the non-self-consistent bands) and 22 min (10,125-point k-mesh for the non-self-consistent bands) on 8 vCPUs (Intel Xeon).", "Together these used 4.4 vCPU-hours."]}}